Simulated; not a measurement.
{"formula": "Be2SnGeP4", "space_group": "I-4", "property": "point defect", "of": {"defect": "Be vacancy", "site": ["Be", "2c", 0, 0.5, 0.25]}, "method": {"name": "DD-RSH-CAM supercell at one k-point, with the atoms held where r²SCAN left them after a search in PBEsol, and corrected for its size", "program": "VASP 6.6.1, with our DFT code for the band gap and the permittivities, and pydefect 0.10.1 for the correction"}, "notes": ["At a charge of 0 or above, the vacancy's holes can bond the anions around it in many ways. So further starting structures brought those anions together, or moved one towards the empty site. The most promising new structures, if any, were also relaxed in r²SCAN, and count where it finds them clearly lower. A still lower one isn't ruled out.", "The remaining notes are on the crystal's structure and ground state.", "The gap in r²SCAN is typically 20 to 30% too narrow, by our tests."], "caution": "Some of these results are doubtful; see the notes after them.", "structure": {"cell": {"a": 5.298, "c": 10.646}, "sites": [["Be", "2a", 0, 0, 0], ["Be", "2c", 0, 0.5, 0.25], ["Sn", "2b", 0, 0, 0.5], ["Ge", "2d", 0, 0.5, 0.75], ["P", "8g", 0.2121, 0.235, 0.1302]], "relaxed_in": "r²SCAN", "starting_structure": "a calculated one from the Open Quantum Materials Database"}, "values": {"host_band_gap_eV": 1.69, "stable_charges": [2, 1, -2], "further_charges_may_be_stable": true, "transition_levels": [{"charges": "+2/+1", "above_valence_band_eV": 0.43, "below_conduction_band_eV": 1.26}, {"charges": "+1/-2", "above_valence_band_eV": 0.76, "below_conduction_band_eV": 0.93}]}, "ground_state": {"method": "r²SCAN", "program": "our DFT code", "energy_above_hull_meV_per_atom": 15, "magnetic_order": "none"}, "notes_on_the_results": {"notes": ["Charges from +2 to −2 were calculated, in a supercell of 48 atoms whose images lie 9.9 Å apart. There, at one mean-value k-point, away from Γ, VASP relaxed 30 defect structures with PBEsol, and then, with r²SCAN, the best at each charge that the defect held. A relaxation stops, often at its first step in the second functional, once it is predicted to gain under 4 meV more in the first or 8 meV in the second, and that gain is counted. One that runs out of steps may have up to 50 meV left. The size correction (after Kumagai and Oba) uses a static permittivity of 11.3 to 11.4 by axis. Of two sites it is on the one that is lowest at a charge of −2, by 0.09 eV in PBEsol. Its other charges were started only there, and on another site its levels may differ.", "VASP then ran DD-RSH-CAM on five of the defect's structures and on the perfect cell, with the atoms held. Those are the states that were stable in r²SCAN or might become so, and the hybrid hasn't tested any other charge. The valence-band top is the perfect cell's highest level, moved by r²SCAN's step from its k-point to the true top, and the gap of 1.7 eV is DD-RSH-CAM's by our DFT code. These values leave out spin–orbit coupling, which narrows the ground state's gap by 0.03 eV. DD-RSH-CAM's share of exact exchange falls from 100% at short range to 10% at long range, which is the inverse of the crystal's electronic permittivity, and is half way between at 0.4 Å.", "As the Fermi level rises through the gap, the defect's charge goes from +2 to +1, then −2. (+2/+1) lies 0.43 eV above the valence-band top and 1.26 eV below the conduction-band bottom. (+1/−2) lies 0.76 eV above the valence-band top and 0.93 eV below the conduction-band bottom. It takes more than one electron at once, but there the charge 0 lies 0.01 eV higher and −1 lies 0.03 eV higher, so near that a negative U isn't shown.", "Counting from the valence-band top, the study from r²SCAN's energies, in HSE06's gap of 1.6 eV, has (+2/+1) at 0.34 eV; (+1/−1) at 0.71 eV; (−1/−2) at 0.77 eV. That puts (+2/+1) 1.29 eV, (+1/−1) 0.92 eV and (−1/−2) 0.85 eV below HSE06's conduction-band bottom.", "At a charge of −2, its 4 nearest P (at first 2.20 Å away) move about 0.05 Å inwards. At a charge of +1, with one unpaired electron and 50% of the atoms' spin on one Ge and one Sn, one P atom nearby moves 2.1 Å, into the empty site, and then has 3 P at 2.24 to 2.29 Å. At a charge of +2, one P atom nearby moves 2.2 Å, into the empty site, and then has 3 P at 2.22 to 2.26 Å.", "At a charge of +1 and +2 it has in effect become P on Be's site beside a vacancy of P. No barrier to that change was calculated, so a plain vacancy may persist, with other levels. Only the nearest neighbours are listed, so longer bonds may be left out."], "on_the_method": {"known_error": "This sort of defect wasn't checked systematically, but donors' levels deeper than 0.1 eV were 0.4 eV from measured ones on average, and anion vacancies' 0.2 eV."}}, "run_times": {"this_property": ["Our DFT code, r²SCAN DFPT permittivity and Born charges with their ground state (8 atoms, 144 k-points, further k-points of its own for the field's response): 13 s on 16 vCPUs (AMD EPYC).", "Our DFT code, RPA@r²SCAN dielectric matrix at one q-point with its ground state (8 atoms, 9 k-points, 1,341 empty bands, 150 eV screening cutoff): 21 s on 16 vCPUs (AMD EPYC).", "Our DFT code, DD-RSH-CAM single point (8 atoms, 5×5×5 k-mesh): 48 s on 16 vCPUs (Intel Xeon).", "Our DFT code, DD-RSH-CAM's screened stand-in single point with band energies, 2 runs (8 atoms, 5×5×5 k-mesh): 73 s (bands at 3 k-points) and 81 s (bands at 1 k-point) on 16 vCPUs (Intel Xeon).", "Our DFT code, r²SCAN single point (8 atoms, 75 k-points): 8 s on 4 vCPUs (Intel Xeon Platinum 8259CL).", "Our DFT code, HSE06 single point with band energies, 2 runs (8 atoms, 5×5×5 k-mesh): 53 s (bands at 1 k-point) and 65 s (bands at 3 k-points) on 16 vCPUs (Intel Xeon).", "Our DFT code, r²SCAN single point with band energies (8 atoms, 128 k-points, bands at 4 k-points): 6 s on 4 vCPUs (AMD EPYC).", "Our DFT code, r²SCAN DFPT Γ-point phonons, permittivity and Born charges with their ground state (8 atoms, 144 k-points, further k-points of its own for the field's response): 26 s on 16 vCPUs (AMD EPYC).", "pydefect, finite-size charge corrections, 31 runs: 1 to 3 s each on 4 vCPUs, summing to 65 s.", "Its runs, timed or not, include those on the perfect crystal, and the semilocal search for the defect's structures."]}}